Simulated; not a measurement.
{"formula": "In(IO3)3", "space_group": "P6_3", "property": "band gap", "method": {"name": "HSE06, without phonons or spin–orbit coupling, but for the values that name the coupling", "program": "dft", "known_error": "In our tests on crystals other than halides to which it gave 4 to 6 eV, HSE06 missed 14 measured band gaps by 0.4 eV on average, nearly always too narrow, and 28 edges of absorption by as much, either way."}, "notes": ["The change that spin–orbit coupling makes to the gap is from HSE06 made self-consistent with it.", "Coordinates of k are in the reciprocal axes of the conventional cell.", "The remaining notes are on the crystal's structure and ground state.", "A real form can lie above another if it is made at high pressure or temperature. DFT can also misrank two forms, as r²SCAN puts rutile above anatase, and hcp Co above bcc."], "caution": "The crystal's structure or ground state is in some doubt; see the notes after the results.", "structure": {"cell": {"a": 9.617, "c": 5.29}, "sites": [["In", "2b", "1/3", "2/3", 0], ["I", "6c", 0.0191, 0.3342, 0.6401], ["O", "6c", 0.0558, 0.2289, 0.8841], ["O", "6c", 0.12, 0.5389, 0.7743], ["O", "6c", 0.1822, 0.714, 0.2415]], "relaxed_in": "r²SCAN", "starting_structure": "a measured one from the Crystallography Open Database"}, "values": {"band_gap_eV": 5.03, "gap_type": "direct", "valence_top_at": "Γ", "conduction_bottom_at": "Γ", "least_direct_gap_eV": 5.03, "band_gap_with_spin_orbit_eV": 4.97, "least_direct_gap_with_spin_orbit_eV": 4.97}, "ground_state": {"method": "r²SCAN", "program": "dft", "energy_above_hull_meV_per_atom": 9, "band_gap_eV": 4.07, "band_gap_with_spin_orbit_eV": 4.01, "magnetic_order": "none"}, "notes_on_the_results": {"notes": ["The valence bands are as high at a point near k = (0.35, 0.31, 0.13), to within 0.01 eV.", "The remaining notes are on the crystal's structure and ground state.", "The crystal lies 9 meV per atom above another structure of this formula, a measured one (COD 4503557) in space group R-3."]}, "run_times": {"this_property": ["HSE06 single point with band energies, 2 runs (26 atoms, 16 k-points): 39 s (bands at 1 k-point) and 81 s (bands at 6 k-points) on 16 vCPUs (AMD EPYC).", "HSE06+SOC single point with band energies (26 atoms, 16 k-points, bands at 1 k-point): 2.5 min on 32 vCPUs (AMD EPYC).", "Together these used 1.9 vCPU-hours."]}}